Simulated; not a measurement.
{"formula": "Li5Tl2", "space_group": "R-3m", "property": "vacancy", "of": {"defect": "Li vacancy", "site": ["Li", "3a", 0, 0, 0], "charge": 0}, "method": {"name": "r²SCAN supercell, relaxed in a fixed cell", "program": "dft", "known_error": "In 25 pure metals the vacancy's energy was 0.3 eV from the measured one on average and up to 1.1 eV off; no alloy or metallic compound was checked, and of magnetic compounds only two oxides, whose O vacancies were 0.3 and 0.9 eV too high."}, "notes": ["It is in a supercell of 56 atoms that repeats every 9.4 Å.", "Its cell was run without spin, so no moment was looked for.", "In the compound the chemical potential of Li is at most its element's, and wherever it is lower, the vacancy costs less by as much.", "An element's sites are numbered in the order in which the structure lists them.", "The values leave out spin–orbit coupling."], "structure": {"cell": {"a": 4.698, "c": 20.353}, "sites": [["Li", "3a", 0, 0, 0], ["Li", "6c", 0, 0, 0.146], ["Li", "6c", 0, 0, 0.2875], ["Tl", "6c", 0, 0, 0.4258]], "relaxed_in": "r²SCAN", "starting_structure": "a measured one from the Crystallography Open Database"}, "values": {"formation_energy_with_its_atom_put_in_its_element_eV": 0.77, "the_same_with_no_atom_moved_eV": 0.96, "element_as": "bcc Li (space group Im-3m)", "change_of_net_moment_muB": null}, "ground_state": {"method": "r²SCAN", "program": "dft", "energy_above_hull_meV_per_atom": 0, "magnetic_order": "none"}, "notes_on_the_results": {"notes": ["Of the sites that DFT relaxed, the cheapest is Li1.", "Relaxing moves the nearest atoms: 8 Li by 0.17 Å inwards on average; 6 Tl by 0.10 Å outwards.", "A learned potential (PET-OMat) gave DFT its first guesses, and found no other low minimum by pushing the atoms around this vacancy. Also relaxed: Li3, 0.13 eV higher (its largest move is Li's 0.45 Å). Li2 doesn't count, since on relaxing a neighbour moves into the vacancy."]}, "run_times": {"this_property": ["The learned potential PET-OMat, relaxations of a supercell with a vacancy (55 atoms, 3 defect positions): 46 s on 16 vCPUs (AMD EPYC).", "r²SCAN relaxation in a fixed cell, 6 runs (25 k-points): from 12 s (56 atoms, 3 steps) to 43 s (55 atoms, 10 steps) on 16 vCPUs (AMD EPYC), summing to 2.3 min.", "r²SCAN single point, 2 runs (7 atoms): 7 s (200 k-points) and 18 s (1,568 k-points) on 4 vCPUs (AMD EPYC).", "r²SCAN single point, 6 runs: from 8 s (55 atoms, 25 k-points) to 42 s (55 atoms, 196 k-points) on 16 vCPUs (AMD EPYC), summing to 2.2 min.", "Together these used 87 vCPU-minutes.", "Its runs, timed or not, include those on the perfect crystal, but not any shared ones behind its element's energy."]}}